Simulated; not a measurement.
{"formula": "LiCa2NpN4", "space_group": "I4/mmm", "property": "orbital make-up of the electronic states", "method": {"name": "r²SCAN, with Löwdin's projections of the states", "program": "our DFT code", "known_error": "In our tests on 61 crystals, our DFT code and VASP agreed within 0.05 eV on a centre and 1 point on a share nine times in ten, but another choice of orbitals often changes a share by 10 to 60% of itself, and typically moves a centre by 0.1 eV, or by 0.3 for an early metal's d and 0.7 for a metal's p."}, "notes": ["Our DFT code projects the states on free atoms' orbitals, made orthogonal by Löwdin's method, and our own script averages over energy, so counts and shares are approximate.", "A shell's centre is the mean energy of the middle 80% of its filled states, over all its element's atoms, and its marks are the means around their 10% and 90% points. Its count includes its share of the bonds, so a formally empty shell has one too.", "What a shell has below the lowest energy that is counted, as in the 2s bands of N, O and F, is left out, so its count can be short.", "Energies are from the valence-band top, and states are counted down to −12 eV. A shell may have gaps between its marks, so its centre is a mean and needn't be a level. Weight in a distant band can pull a mark far out, and the centre too.", "In reality the 5f states of Np are much changed by spin–orbit coupling and by correlation, which are left out, so their figures are only a rough guide.", "The shares of the highest filled and the lowest empty state are means over any states that are degenerate with them. Those within 0.3 eV can differ, since a flatter band nearby can outweigh that state.", "The rest of the states lies in shells that aren't named, such as most elements' outer s, or in no orbital, as between the atoms. Most metals' empty p shells aren't projected on, so their neighbours' counts and shares take in part of that weight.", "The empty d shell of Ca is projected on for the shares, and not for the counts.", "The d shells of Ca and Np are wide enough to take in part of the neighbours' states, so their weight in the filled states can be too high.", "The remaining notes are on the crystal's structure and ground state.", "The ground state's two gaps alone don't show whether spin–orbit coupling has inverted the bands.", "With spin–orbit coupling a gap in r²SCAN is usually too narrow, unless the bands are inverted, so it needn't be nearer the real one than the gap without."], "caution": "The crystal's structure or ground state is in some doubt; see the notes after the results.", "structure": {"cell": {"a": 4.583, "c": 10.288}, "sites": [["Li", "2a", 0, 0, 0], ["Ca", "4d", 0, 0.5, 0.25], ["Np", "2b", 0, 0, 0.5], ["N", "4c", 0, 0.5, 0], ["N", "4e", 0, 0, 0.3124]], "relaxed_in": "r²SCAN", "starting_structure": "a calculated one from the Alexandria database"}, "values": {"filled_shells": {"Np 6d": {"electrons_per_atom": 2.1, "centre_eV": -3.43, "lower_mark_eV": -4.3, "upper_mark_eV": -2.3}, "Np 5f": {"electrons_per_atom": 3.8, "centre_eV": -2.05, "lower_mark_eV": -3.2, "upper_mark_eV": -1.0}, "N 2p": {"electrons_per_atom": 4.1, "centre_eV": -2.45, "lower_mark_eV": -3.9, "upper_mark_eV": -1.0}}, "shares_within_0.3_eV_of_the_valence_band_top_percent": {"N 2p": 86, "Np 5f": 10, "Ca 3d": 2, "the rest": 2}, "shares_within_0.3_eV_of_the_conduction_band_bottom_percent": {"Np 5f": 97, "Ca 3d": 2, "N 2p": 1}, "shares_of_the_highest_filled_state_percent": {"N 2p": 97, "Ca 3d": 2, "the rest": 1}, "shares_of_the_lowest_empty_state_percent": {"Np 5f": 92, "Ca 3d": 7, "the rest": 1}}, "ground_state": {"method": "r²SCAN", "program": "our DFT code", "energy_above_hull_meV_per_atom": 63, "magnetic_order": "none"}, "notes_on_the_results": {"notes": ["The remaining notes are on the crystal's structure and ground state.", "In r²SCAN, a gap as narrow as this crystal's is often half the real one, or less."]}, "run_times": {"this_property": ["Our DFT code, r²SCAN single point with density of states, 2 runs (8 atoms, 7×7×7 k-mesh, 13×13×13 k-mesh for the density of states): 5 to 6 s each on 16 vCPUs (AMD EPYC).", "Of these, the runs added for the analysis of the shells (methods run: r²SCAN) used 80 vCPU-seconds.", "Of these, the runs added for the analysis of the band edges (methods run: r²SCAN) used 96 vCPU-seconds.", "A calculation may also rest on runs that weren't added for it."]}}